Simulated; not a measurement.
{"fragment": "O", "formula": "O", "covered_by": "O*, 8 in the cell, or 7.9 a nm²", "face": "Rh(111)", "about": "Part of a network of reactions for the thermal atomic layer deposition of Rh on itself. The slab was cut from the crystal at rev-vdW-DF2's lattice (a = 3.811 Å), and is 6.6 Å thick, with its lowest 50% of atoms held. In rev-vdW-DF2's tests of this slab with Cl, CO and an adatom, a finer k-mesh than the energies' moved an energy of adsorption by up to 0.01 eV (0.6%), a wider cell (where the site was the same) by 0.04 eV (2.1%), and more held layers by 0.06 eV (3.0%), where the percentages are of those energies' mean size. The clean slab has no moment in rev-vdW-DF2, but r²SCAN+rVV10 has a magnetic state that is 3 meV an atom lower, which isn't used.", "method": "Plane-wave PAW DFT in our DFT code. rev-vdW-DF2 made the structures and vibrations, from starts that learned potentials proposed, and r²SCAN+rVV10, optB88-vdW and RPBE are single points on those structures. optB88-vdW is close kin to rev-vdW-DF2, so their agreement shows little. RPBE has no dispersion, so it binds large fragments too weakly, to the slab and to each other. A star marks what is adsorbed. Energies are electronic, with no zero-point energy unless they say so. PET-MAD ran with D3 dispersion. The slab is Rh64, with its lowest 32 atoms held, in a cell of 1.01 nm² by 20 Å, with a dipole correction. Its k-mesh is 2×2 shifted for structures and 3×3 shifted for energies, which are extrapolated from a Gaussian smearing of 0.2 eV. Each energy had a search for lower electronic states. rev-vdW-DF2's also tested for a magnet, and the other methods have spin only where it found one. In a bond or a structure the slab's atoms are marked (s) and the layer's (l), and z is from the slab's highest atom under the layer alone. Atoms count as bonded within 1.22 times the sum of their covalent radii plus 0.1 Å, and hollows of different stacking aren't told apart. Wavenumbers are with the slab held still, so by the reduced mass the stretch of a bond to one of its atoms is too low, by up to about half where that atom is much the lighter. The layer is held still too, so the stretch of a heavy atom's bond to one of its light atoms can be several times too low. The layer's copies are spectators, and whatever the equation names is added to them. Every structure has that same count, which stay whole on the slab but are arranged anew, and its energy is taken against the layer alone, as its own search arranged it, which needn't be the lowest way. What is added can squeeze the spectators into the rest of a small cell, which can cost more than on a wide face at this coverage. Only a metal atom that is added, bare or in a complex, may bond to spectators, and not if one of its ligands is their like. Any other bond to one counts as another species, and so as another step. Whether such a layer would form, or last at a process's temperature, isn't tested here.", "the_layer_alone_in_rev-vdW-DF2": {"copies_by_their_bonds": {"O to 3 Rh": 8}}, "known_errors": ["Against 9 binding energies of H, O and small molecules on Ru, Rh and Ir, derived from measurements, the mean absolute error was 0.33 eV (29% of the mean size) in rev-vdW-DF2, 0.49 (43%) in r²SCAN+rVV10, 0.33 (29%) in optB88-vdW and 0.29 (25%) in RPBE. In rev-vdW-DF2, all of them were too strong. RPBE's error is mostly that of NH₃ and two alkanes, which it binds too weakly or not at all. In rev-vdW-DF2, 7 differences between them of over 0.2 eV (0.61 on average) were 25% off, and 100% had the right sign. So rev-vdW-DF2 missed our pass mark (0.2 eV and 25%, with differences under 50% off and 85% right in sign). Trends between faces are barely tested. No measured case had a halogen, a precursor or a large ligand, or was on Mo or a compound.", "That check is of clean faces. Among spectators only two values were checked, water's binding among O on Ru and CO's barrier to burning among O on Rh (with 0.44 of a layer, against the measured 0.5), and the mean absolute error was 0.18 eV (20% of the mean size) in rev-vdW-DF2, 0.33 (37%) in r²SCAN+rVV10, 0.18 (21%) in optB88-vdW and 0.27 (30%) in RPBE. These are too few for a pass.", "A lower arrangement may exist. A fragment that is no step's reactant has seldom had such a start.", "Of 161 random states and tops on covered faces, a search twice as long from another seed found one lower by over 0.1 eV for 29 (18%), by 1.12 eV at most, and only a higher one for 25. It found one for 1 of the 2 that had none.", "In 14 random cases with no spin in the narrower cells, VASP's r²SCAN+rVV10 gave the saddles' heights over their two ends within 0.008 eV of this program's on average (1.0% of their mean size), and 0.04 eV at worst."], "search": "The learned potential PET-MAD relaxed 56 starts, and then 32 changes to the lowest. Another learned potential relaxed the lowest again. DFT relaxed 5 of the proposed structures.", "reaction": "H2O(g) → O* + H2(g)", "its_energy_eV": {"covered": {"rev-vdW-DF2": 1.31, "r²SCAN+rVV10": 1.22, "optB88-vdW": 1.28, "RPBE": 1.8, "range": "0.58 eV, 41% of their mean size (0.09 eV without RPBE)", "signs": "agree"}, "clean": {"rev-vdW-DF2": 0.21, "r²SCAN+rVV10": 0.17, "optB88-vdW": 0.16, "RPBE": 0.61}}, "rise_from_the_clean_face_eV": {"rev-vdW-DF2": 1.1, "r²SCAN+rVV10": 1.05, "optB88-vdW": 1.13, "RPBE": 1.19, "range": "0.14 eV, 13% of their mean size (0.08 eV without RPBE)", "signs": "agree"}, "in_rev-vdW-DF2": {"bonded": "O to 3 Rh", "bonded_on_the_clean_face": "O to 3 Rh", "bonds_to_the_slab_Å": {"O1–Rh(s)": [1.97, 1.97, 1.98]}, "bader_charge_e": -0.67, "work_function_eV": {"the_layer_alone": 6.42, "with_it": 6.49}, "wavenumbers_cm-1": "394 462 504", "to_the_nearest_spectators_Å": ["O1–O(l) 2.75", "O1–O(l) 2.76", "O1–O(l) 2.86"], "structure_Å": "O1 0.00 0.00 1.23; Rh(s) 1.36 0.76 0.02; Rh(s) 0.00 -1.60 0.07; Rh(s) -1.36 0.75 0.02; O(l) -1.37 2.39 1.18; O(l) 1.38 2.39 1.19; O(l) 1.40 -2.49 1.18"}, "run_times": ["a search for a fragment's layers with the learned potential PET-MAD (84 atoms): 712 s on 16 vCPUs (AMD EPYC).", "anneals by molecular dynamics, and relaxations with a learned potential, and not DFT (72 atoms): 113 s on one shared H100.", "relaxations with a learned potential, and not DFT, 2 runs (72 to 73 atoms): 1 s each on one shared H100.", "rev-vdW-DF2 relaxation of a slab in our DFT code, 9 runs (72 to 73 atoms): 29 to 70 s each on 16 vCPUs (AMD EPYC).", "rev-vdW-DF2 single point on a slab in our DFT code, with a search for lower electronic states, 4 runs (72 to 73 atoms): 21 to 978 s each on 16 vCPUs (AMD EPYC, Intel Xeon).", "a search for a fragment's poses with the learned potential PET-MAD (65 atoms): 32 s on 16 vCPUs (AMD EPYC).", "a search for a fragment's poses among spectators with the learned potential PET-MAD (73 atoms): 115 s on 16 vCPUs (AMD EPYC).", "r²SCAN+rVV10 single point on a slab in our DFT code, with a search for lower electronic states, 2 runs (72 to 73 atoms): 101 to 166 s each on 16 vCPUs (AMD EPYC, Intel Xeon).", "optB88-vdW single point on a slab in our DFT code, with a search for lower electronic states, 2 runs (72 to 73 atoms): 34 to 67 s each on 16 vCPUs (AMD EPYC, Intel Xeon).", "RPBE single point on a slab in our DFT code, with a search for lower electronic states, 2 runs (72 to 73 atoms): 28 to 137 s each on 16 vCPUs (AMD EPYC, Intel Xeon).", "rev-vdW-DF2 force constants of an adsorbate by finite differences in our DFT code (73 atoms): 77 s on 16 vCPUs (AMD EPYC)."]}